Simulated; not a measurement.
{"formula": "ZrTiW", "space_group": "Imma", "property": "relaxed structure and formation energy", "method": {"name": "r²SCAN", "program": "dft", "known_error": "On alloys and other crystals with few anions or none in our tests, it missed measured formation enthalpies by 0.05 eV per atom and volumes by 1.5% on average. Its competing phases and elements may have used any of our builds. Put on one zero, their energies agreed within 0.13 meV per atom in nine of ten, but about one magnetic run in fifty ended in another state."}, "notes": ["A learned potential took the relaxation's first steps, and DFT finished it. No distortion of lower symmetry was looked for, except any that an order of spins or orbitals brings, so the crystal may be unstable against one.", "The values with spin–orbit coupling rest on a further run, with no atom moved. All the others leave it out.", "The hull is built from a list of measured and predicted phases of these elements, in the same method. Most of those were relaxed by a learned potential and then loosely by DFT, which in a few left the potential's cell as it was.", "In our tests the cohesive energies of 22 transition metals missed by 0.4 eV per atom on average, and a compound carries its elements' errors in proportion.", "The states at the Fermi level are averaged over about 0.1 eV.", "The formation energy is relative to ω-Zr (lower in r²SCAN than its usual form), ω-Ti (lower in r²SCAN than its usual form) and bcc W.", "Our list of phases has no other structure of this formula, so none was compared."], "values": {"formation_energy_eV_per_atom": 0.02, "energy_above_hull_meV_per_atom": 87, "cohesive_energy_eV_per_atom": 6.09, "band_gap_eV": 0.0, "states_at_fermi_level_per_eV_per_atom": 1.26, "unenhanced_sommerfeld_coefficient_mJ_per_K2_per_mol_of_atoms": 2.98, "density_g_per_cm3": 9.61, "volume_Å3_per_atom": 18.61, "magnetic_order": "none", "formation_energy_with_spin_orbit_eV_per_atom": 0.025, "band_gap_with_spin_orbit_eV": 0.0, "states_at_fermi_level_with_spin_orbit_per_eV_per_atom": 1.16, "dimensions_of_bonding": 3, "is_polar": false, "nearest_neighbours_Å": {"W–W": 2.61, "Ti–W": 2.7, "Zr–W": 3.11}, "neighbours": {"Zr": "6 W (2 at 3.11 and 4 at 3.26 Å), 6 Ti (4 at 3.11 and 2 at 3.18 Å) and 4 Zr (2 at 3.23 and 2 at 3.39 Å)", "Ti": "4 W at 2.70 Å, 2 Ti at 2.84 Å and 6 Zr (4 at 3.11 and 2 at 3.18 Å) [icosahedron]", "W": "2 W at 2.61 Å, 4 Ti at 2.70 Å and 6 Zr (2 at 3.11 and 4 at 3.26 Å) [icosahedron]"}, "lowest_mixture_of_other_formulas": [{"formula": "ZrW2", "space_group": "Fd-3m", "share_of_atoms": 0.5, "formation_energy_eV_per_atom": -0.135, "structure_is_from": "the Materials Project"}, {"formula": "Ti", "share_of_atoms": 0.333}, {"formula": "Zr", "share_of_atoms": 0.167}], "energy_above_that_mixture_meV_per_atom": 87}, "structure": {"cell": {"a": 5.21, "b": 5.672, "c": 7.555}, "sites": [["Zr", "4e", 0, 0.25, 0.6233], ["Ti", "4a", 0, 0, 0], ["W", "4c", 0.25, 0.25, 0.25]], "relaxed_in": "r²SCAN", "before_relaxation": {"source": "a calculated one from the Alexandria database", "space_group": "Imma", "cell": {"a": 5.254, "b": 5.641, "c": 7.573}, "sites": [["Zr", "4e", 0, 0.25, 0.6238], ["Ti", "4a", 0, 0, 0], ["W", "4c", 0.25, 0.25, 0.25]]}}, "notes_on_the_results": {"notes": ["No lower state came from starting with parallel or opposed spins. The first, coarse run had moments, which died in the relaxation."]}, "run_times": {"relaxation_and_ground_state": ["The learned potential PET-MAD, first guess at the structure, which DFT may not use (6 atoms): 11 s on 4 vCPUs (Intel Xeon).", "r²SCAN single point, 14 runs: from 7 s (6 atoms, 384 k-points, light settings) to 24 s (12 atoms, 144 k-points, spin-polarised, light settings) on 4 vCPUs (AMD EPYC), summing to 3.3 min.", "r²SCAN single point, 3 runs (spin-polarised, light settings): from 13 s (6 atoms, 288 k-points) to 20 s (12 atoms, 192 k-points) on 16 vCPUs (AMD EPYC), summing to 46 s.", "r²SCAN relaxation, 2 runs (6 atoms, 7×7×7 k-mesh, spin-polarised): 13 s (5 steps) and 16 s (6 steps) on 16 vCPUs (AMD EPYC).", "r²SCAN single point with band energies (6 atoms, 400 k-points, bands at 286 k-points): 9 s on 16 vCPUs (AMD EPYC).", "r²SCAN single point with density of states (6 atoms, 192 k-points, 1,536-point k-mesh for the density of states): 20 s on 4 vCPUs (AMD EPYC).", "r²SCAN+SOC single point with density of states (6 atoms, 192 k-points, 1,536-point k-mesh for the density of states): 16 s on 16 vCPUs (AMD EPYC).", "Together these used 42 vCPU-minutes."]}}